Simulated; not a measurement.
{"formula": "Sb2Te3", "space_group": "C2/m", "property": "point defect", "of": {"defect": "Al on Sb's site", "site": ["Sb", "4i", 0.2352, 0, 0.6837]}, "method": {"name": "HSE06 supercell at one k-point, with the atoms held where r²SCAN+rVV10 left them after a search in PBEsol, and corrected for its size", "program": "VASP 6.6.1, with our DFT code for the band gap and the permittivities, our DFT code for the step to the valence-band top, and pydefect 0.10.1 for the correction", "known_error": "This sort of defect wasn't checked systematically, but donors' levels deeper than 0.1 eV were 0.3 eV from measured ones on average, and anion vacancies' 0.5 eV. Any check of this hybrid's levels against measurement, here or in the notes, used r²SCAN's step from the supercell's highest filled level to the valence-band top. None was repeated with the hybrid's own step, which is used here. That step is calculated in our DFT code, and is taken to be the same in VASP."}, "notes": ["Only the nearest neighbours are listed, so longer bonds may be left out.", "The remaining notes are on the crystal's structure and ground state.", "Without spin–orbit coupling, a narrow gap in r²SCAN+rVV10 of a compound of Sb, Te, Hg or Tl can be too wide as well as too narrow.", "With spin–orbit coupling a gap in r²SCAN+rVV10 is usually too narrow, so it needn't be nearer the real one than the gap without."], "caution": "Some of these results are doubtful; see the notes after them.", "values": {"host_band_gap_eV": 0.52, "stable_charges": [0, -2], "further_charges_may_be_stable": true, "transition_levels": [{"charges": "0/-2", "above_valence_band_eV": 0.16, "below_conduction_band_eV": 0.36}]}, "structure": {"cell": {"a": 15.457, "b": 4.247, "c": 10.175, "beta": 95.4}, "sites": [["Sb", "4i", 0.0185, 0, 0.2855], ["Sb", "4i", 0.2352, 0, 0.6837], ["Te", "4i", 0.1698, 0, 0.1454], ["Te", "4i", 0.3638, 0, 0.5035], ["Te", "4i", 0.427, 0, 0.1381]], "relaxed_in": "r²SCAN+rVV10", "starting_structure": "a calculated one from the Materials Project"}, "ground_state": {"method": "r²SCAN+rVV10", "program": "our DFT code", "energy_above_hull_meV_per_atom": null, "magnetic_order": "none"}, "notes_on_the_results": {"notes": ["Charges from 0 to −2 were calculated, in a supercell of 50 atoms whose images lie 10.2 Å apart. There, at one mean-value k-point, away from Γ, VASP relaxed nine defect structures with PBEsol, and then, with r²SCAN+rVV10, the best at each charge that the defect held. A relaxation stops, often at its first step in the second functional, once it is predicted to gain under 4 meV more in the first or 8 meV in the second, and that gain is counted. One that runs out of steps may have up to 50 meV left. The size correction (after Kumagai and Oba) uses a static permittivity of 17 to 183 by axis, from our DFT code's perturbation theory with r²SCAN. That functional gives this crystal a direct gap of only 0.43 eV, so the permittivity is a rough one, from a coarse k-mesh that avoids the points of high symmetry. Of two sites it is on the one that is lowest at a charge of −2, by 0.84 eV in PBEsol. Its other charges were started only there, and on another site its levels may differ.", "VASP then ran HSE06 on three of the defect's structures and on the perfect cell, with the atoms held. Those are the states that were stable in r²SCAN or might become so, and the hybrid hasn't tested any other charge. The valence-band top is the perfect cell's highest level, moved by HSE06's own step from its k-point to the true top, and the gap of 0.5 eV is HSE06's by our DFT code. These values leave out spin–orbit coupling, which narrows the ground state's gap by 0.11 eV. The step from the perfect cell's highest filled level to the valence-band top is 0.30 eV, by two HSE06 runs in our DFT code on r²SCAN+rVV10's structures: the perfect supercell at its one k-point, and the crystal's own cell on a k-mesh. Having only one k-point shifts that level, usually downwards through the exact exchange, and counting the step from it cancels that error.", "As the Fermi level rises through the gap, the defect's charge goes from 0 to −2. (0/−2) lies 0.16 eV above the valence-band top and 0.36 eV below the conduction-band bottom. It takes more than one electron at once (negative U), and there the charge −1 lies 0.15 eV higher by a hydrogen-like estimate. No positive state was found to be stable in the gap.", "Counting from the valence-band top, the study from r²SCAN+rVV10's energies, in the same gap, has (0/−2) at 0.15 eV.", "At a charge of −2, it has 3 Te at 2.59 to 2.66 Å and 1 Sb at 2.69 Å, where Sb had 5 Te at 2.83 to 3.15 Å (of which 2 Te are now 3.72 Å away), and lies 0.5 Å off the site, and one Sb atom has moved 1.6 Å towards the defect's site. At a charge of 0, it has 5 Te at 2.59 to 2.83 Å, where Sb had 5 Te at 2.83 to 3.15 Å, and lies 0.5 Å off the site.", "No run was made at a positive charge, since the search stops where PBEsol shows no level of the defect's own for more holes, so such a state isn't ruled out."]}, "run_times": {"this_property": ["Our DFT code, r²SCAN single point, 2 runs (10 atoms): 9 s (36 k-points) and 16 s (120 k-points) on 4 vCPUs (AMD EPYC).", "Our DFT code, r²SCAN single point with band energies, 4 runs (10 atoms, 81 k-points): from 7 s (bands at 68 k-points) to 13 s (bands at 132 k-points) on 16 vCPUs (AMD EPYC), summing to 39 s.", "Our DFT code, r²SCAN single point with band energies, 3 runs (10 atoms): from 7 s (60 k-points, bands at 4 k-points) to 18 s (81 k-points, bands at 30 k-points) on 4 vCPUs (AMD EPYC), summing to 38 s.", "Our DFT code, HSE06 single point with band energies (10 atoms, 60 k-points, bands at 11 k-points): 5.7 min on 16 vCPUs (AMD EPYC).", "Our DFT code, r²SCAN DFPT permittivity and Born charges with their ground state (10 atoms, 30 k-points): 2.9 min on 16 vCPUs (AMD EPYC).", "Our DFT code, r²SCAN DFPT Γ-point phonons with their ground state (10 atoms, 30 k-points): 6.9 min on 16 vCPUs (AMD EPYC).", "pydefect, finite-size charge corrections, 9 runs: 2 to 4 s each on 4 vCPUs, summing to 24 s.", "Our DFT code, HSE06 single point of the perfect supercell for the step to the valence-band top (50 atoms, 1 k-point): 48 s on 16 vCPUs (Intel Xeon).", "Our DFT code, HSE06 single point with band edges for the step to the valence-band top (10 atoms, 72 k-points): 1.8 min on 16 vCPUs (Intel Xeon).", "Its runs, timed or not, include those on the perfect crystal, and the semilocal search for the defect's structures."]}}